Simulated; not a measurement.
{"formula": "K5WO6", "space_group": "C2/m", "property": "plasma frequency and Fermi velocity", "method": {"name": "r²SCAN", "program": "The DFT code and BoltzTraP2 26.3.1", "known_error": "In our tests on 28 metals, its plasma frequencies missed the measured ones by 13% in the median and were mostly too high, most of all in the magnets Fe and FeSn, at 1.7 and 2.6 times the measured."}, "notes": ["BoltzTraP2 interpolated the bands from 788 irreducible k-points. The sums over the Fermi surface are at 300 K, without spin–orbit coupling. The plasma frequency is Drude's, unscreened. All electrons are taken to have one mean free path λ, which isn't calculated. Correlations that make electrons heavier are left out.", "These are the figures of the magnetic order that is given, and can change much with that order.", "The remaining notes are on the crystal's structure and ground state.", "Without a U, r²SCAN can turn an insulating oxide or halide with moments into a metal.", "r²SCAN can give a metal moments that are too large, or that the real one lacks, and can choose the wrong order."], "caution": "The crystal's structure or ground state is in some doubt; see the notes after the results.", "values": {"plasma_frequency_eV": 0.59, "rms_fermi_velocity_1e5_m_per_s": 0.57, "resistivity_times_mean_free_path_1e-16_ohm_m2": 87.0, "lowest_plasma_frequency_eV": 0.31, "highest_plasma_frequency_eV": 0.76, "resistivity_times_mean_free_path_along_best_axis_1e-16_ohm_m2": 53.5, "resistivity_times_mean_free_path_along_worst_axis_1e-16_ohm_m2": 241, "spin_polarisation_of_current_percent": -100}, "structure": {"cell": {"a": 6.393, "b": 10.952, "c": 6.218, "beta": 110.75}, "sites": [["K", "2a", 0, 0, 0], ["K", "4g", 0, 0.3292, 0], ["K", "4h", 0, 0.167, 0.5], ["W", "2d", 0, 0.5, 0.5], ["O", "4i", 0.3176, 0, 0.691], ["O", "8j", 0.189, 0.3751, 0.6946]], "relaxed_in": "r²SCAN", "starting_structure": "a calculated one from the Alexandria database"}, "ground_state": {"method": "r²SCAN", "program": "dft", "energy_above_hull_meV_per_atom": 92, "magnetic_order": "ferromagnetic", "kind_of_order_is_decided_in_this_method": false}, "notes_on_the_results": {"notes": ["The plasma frequency is 0.76 eV at 5° from [101], 0.60 at 4° from [10−1] and 0.31 along b, with a root mean square of 0.59.", "The resistivity times λ is 53.5 × 10⁻¹⁶ Ω m² at 6° from [101], 85.9 at 5° from [10−1] and 241 along b, with a harmonic mean of 87.0.", "The mean plasma frequency is 0.00 eV for the majority spin and 0.59 eV for the minority spin, which add in squares. In these sums the two spins have 0.00 and 0.69 states per eV and atom. With one relaxation time, the current's spin polarisation is 100%, in favour of the minority spin.", "The remaining notes are on the crystal's structure and ground state.", "The magnetic order is undecided, since the lowest states are too close to rank with confidence.", "The ground state's Fermi level lies about 0.2 eV below a gap of about 3.7 eV, with 1 hole between them for every 12 atoms."]}, "run_times": {"this_property": ["r²SCAN single point with band energies, 5 runs (12 atoms, 8×8×8 k-mesh, spin-polarised): from 45 s (bands at 320 k-points) to 74 s (bands at 788 k-points) on 16 vCPUs (Intel Xeon), summing to 4.7 min.", "BoltzTraP2, band interpolation and Boltzmann transport, 3 runs (12 atoms, 8 bands): from 3 s (109 irreducible k-points) to 7 s (788 irreducible k-points) on 4 vCPUs (AMD EPYC), summing to 13 s.", "Together these used 76 vCPU-minutes."]}}